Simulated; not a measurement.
{"formula": "Fe4Pd5", "space_group": "P6_3/mcm", "property": "orbital make-up of the electronic states", "method": {"name": "r²SCAN, with Löwdin's projections of the states", "program": "our DFT code", "known_error": "In our tests on 61 crystals, our DFT code and VASP agreed within 0.05 eV on a centre and 1 point on a share nine times in ten, but another choice of orbitals often changes a share by 10 to 60% of itself, and typically moves a centre by 0.1 eV, or by 0.3 for an early metal's d and 0.7 for a metal's p."}, "notes": ["Our DFT code projects the states on free atoms' orbitals, made orthogonal by Löwdin's method, and our own script averages over energy, so counts and shares are approximate.", "A shell's centre is the mean energy of the middle 80% of its filled states, over all its element's atoms, and its marks are the means around their 10% and 90% points. Its count includes its share of the bonds, so a formally empty shell has one too.", "Energies are from the Fermi level, and states are counted down to −12 eV. A shell may have gaps between its marks, so its centre is a mean and needn't be a level. Weight in a distant band can pull a mark far out, and the centre too.", "Densities of states are of both spins, and are converged to about 5%, except beside narrow peaks and in dips. Those at the Fermi level are averaged over about 0.1 eV, so beside a steep edge they take in its tail.", "The rest of the states lies in shells that aren't named, such as most elements' outer s, or in no orbital, as between the atoms. Most metals' empty p shells aren't projected on, so their neighbours' counts and shares take in part of that weight.", "The remaining notes are on the crystal's structure and ground state.", "r²SCAN puts the magnetic metals Cr, Fe and Co too low in energy beside many of their compounds, so one that has been made can seem unstable, most of all where that element is among its competing phases.", "r²SCAN can give a metal moments that are too large, or that the real one lacks, and can choose the wrong order."], "caution": "The crystal's structure or ground state is in some doubt; see the notes after the results.", "structure": {"cell": {"a": 7.493, "c": 5.222}, "sites": [["Fe", "2b", 0, 0, 0], ["Fe", "6g", 0.3361, 0, 0.25], ["Pd", "4d", "1/3", "2/3", 0], ["Pd", "6g", 0.6751, 0, 0.25]], "relaxed_in": "r²SCAN", "starting_structure": "a calculated one from the Alexandria database"}, "values": {"filled_shells": {"Fe 3d": {"electrons_per_atom": 6.5, "centre_eV": -3.43, "lower_mark_eV": -5.3, "upper_mark_eV": -0.9}, "Pd 4d": {"electrons_per_atom": 9.4, "centre_eV": -3.4, "lower_mark_eV": -5.4, "upper_mark_eV": -1.5}}, "states_at_the_fermi_level_per_eV_per_atom": 0.69, "mean_states_per_eV_per_atom_in_ranges_from_the_fermi_level": {"−1.5 to 0 eV": 0.74, "−0.3 to 0 eV": 0.76, "0 to 0.3 eV": 0.65, "0 to 1.5 eV": 0.95}, "shares_at_the_fermi_level_percent": {"Fe 3d": 57, "Pd 4d": 20, "the rest": 23}, "states_at_the_fermi_level_per_eV_per_atom_of_its_element": {"Fe 3d": 0.88, "Pd 4d": 0.25}}, "ground_state": {"method": "r²SCAN", "program": "our DFT code", "energy_above_hull_meV_per_atom": 75, "magnetic_order": "ferromagnetic"}, "notes_on_the_results": {"notes": ["Within 1.5 eV of the Fermi level the density of states, per eV and atom and averaged over about 0.1 eV, is highest (1.65) at +1.30 eV. Within 1.5 eV of the Fermi level it is lowest (0.47) at −0.70 eV.", "The remaining notes are on the crystal's structure and ground state.", "Another structure of this formula, one from Alexandria in space group I4/mmm, lies 32 meV per atom below the crystal."]}, "run_times": {"this_property": ["Our DFT code, r²SCAN single point with density of states (18 atoms, 252 k-points, 1,300-point k-mesh for the density of states, spin-polarised): 2.3 min on 16 vCPUs (Intel Xeon)."]}}